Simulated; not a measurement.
{"formula": "NbZnAl", "space_group": "Amm2", "property": "plasma frequency and Fermi velocity", "method": {"name": "r²SCAN", "program": "The DFT code and BoltzTraP2 26.3.1", "known_error": "In our tests on 28 metals, its plasma frequencies missed the measured ones by 13% in the median and were mostly too high, most of all in the magnets Fe and FeSn, at 1.7 and 2.6 times the measured."}, "notes": ["BoltzTraP2 interpolated the bands from 1296 irreducible k-points. The sums over the Fermi surface are at 300 K, without spin–orbit coupling. The plasma frequency is Drude's, unscreened. All electrons are taken to have one mean free path λ, which isn't calculated. Correlations that make electrons heavier are left out."], "values": {"plasma_frequency_eV": 2.66, "rms_fermi_velocity_1e5_m_per_s": 4.37, "resistivity_times_mean_free_path_1e-16_ohm_m2": 31.7, "lowest_plasma_frequency_eV": 2.34, "highest_plasma_frequency_eV": 3.14, "resistivity_times_mean_free_path_along_best_axis_1e-16_ohm_m2": 25.0, "resistivity_times_mean_free_path_along_worst_axis_1e-16_ohm_m2": 37.5}, "structure": {"cell": {"a": 8.313, "b": 5.064, "c": 8.649}, "sites": [["Nb", "4c", 0.1903, 0, 0], ["Nb", "4c", 0.3151, 0, 0.3281], ["Zn", "2a", 0, 0, 0.4916], ["Zn", "2b", 0.5, 0, 0.8297], ["Zn", "4d", 0, 0.2399, 0.2515], ["Al", "4c", 0.2422, 0, 0.6662], ["Al", "4e", 0.5, 0.2434, 0.0737]], "relaxed_in": "r²SCAN", "starting_structure": "a calculated one from the Materials Project"}, "ground_state": {"method": "r²SCAN", "program": "dft", "energy_above_hull_meV_per_atom": 8, "magnetic_order": "none"}, "notes_on_the_results": {"notes": ["The plasma frequency is 3.14 eV along a, 2.44 along c and 2.34 along b, with a root mean square of 2.66. On their own k-mesh, these sums have 0.22 states per eV and atom at the Fermi level.", "The resistivity times λ is 25.0 × 10⁻¹⁶ Ω m² along a, 35.6 along c and 37.5 along b, with a harmonic mean of 31.7.", "The remaining notes are on the crystal's structure and ground state.", "The crystal lies 8 meV per atom above another structure of this formula, one from Alexandria in space group Imma."]}, "run_times": {"this_property": ["r²SCAN single point with band energies, 7 runs (12 atoms, 256 k-points): from 8 s (bands at 78 k-points) to 47 s (bands at 1,296 k-points) on 16 vCPUs (AMD EPYC), summing to 2.5 min.", "BoltzTraP2, band interpolation and Boltzmann transport, 4 runs (12 atoms, 4 bands): from 3 s (78 irreducible k-points) to 11 s (1,296 irreducible k-points) on 4 vCPUs (AMD EPYC), summing to 22 s.", "Together these used 41 vCPU-minutes."]}}